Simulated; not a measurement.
{"formula": "Ti6O11", "space_group": "P-1", "property": "Bader charges", "method": {"name": "r²SCAN+U (U = 1.4 eV on Ti), with Bader's analysis of the density", "program": "our DFT code", "known_error": "In our tests on over 100 crystals, our DFT code's and VASP's mean charges of an element differed by 0.01 e in the median, and by about 0.3 e at most, in perchlorates, where our DFT code's match a calculation with all the electrons."}, "notes": ["Sites are numbered by element in the order of the structure's list, and are given only where an element's atoms differ by 0.05 e or more.", "A Bader charge is not an oxidation state: in a salt it's usually smaller, and in an alloy it also counts how the atoms share the space.", "Our own script averages the atoms' charges, and gives any maximum of the density on a bond between two like atoms of a non-metal or metalloid to those atoms.", "The remaining notes are on the crystal's structure and ground state.", "r²SCAN+U can choose the wrong magnetic order, or give one to a crystal that really has none.", "A U can give moments to a compound with one d electron that really has none, as it does the metal SrVO₃, and VO₂, whose ions really pair.", "With a U, an order of the d orbitals can distort a crystal far more than it really does."], "structure": {"cell": {"a": 5.307, "b": 7.526, "c": 21.008, "alpha": 87.87, "beta": 86.97, "gamma": 69.54}, "sites": [["Ti", "2i", 0.0467, 0.0171, 0.354], ["Ti", "2i", 0.0937, 0.0319, 0.0588], ["Ti", "2i", 0.1429, 0.3801, 0.2965], ["Ti", "2i", 0.1481, 0.0483, 0.2058], ["Ti", "2i", 0.1723, 0.3908, 0.115], ["Ti", "2i", 0.2098, 0.071, 0.5247], ["Ti", "2i", 0.2904, 0.4309, 0.4734], ["Ti", "2i", 0.3278, 0.1098, 0.8857], ["Ti", "2i", 0.3527, 0.4494, 0.7934], ["Ti", "2i", 0.3617, 0.1211, 0.7012], ["Ti", "2i", 0.4062, 0.4693, 0.9413], ["Ti", "2i", 0.4493, 0.4846, 0.6452], ["O", "2i", 0.0172, 0.338, 0.5187], ["O", "2i", 0.021, 0.3407, 0.2051], ["O", "2i", 0.0657, 0.0222, 0.8547], ["O", "2i", 0.072, 0.0254, 0.4446], ["O", "2i", 0.0844, 0.0294, 0.7288], ["O", "2i", 0.0909, 0.6972, 0.9322], ["O", "2i", 0.1342, 0.7132, 0.6531], ["O", "2i", 0.1529, 0.3837, 0.8792], ["O", "2i", 0.1843, 0.0602, 0.9669], ["O", "2i", 0.1944, 0.3903, 0.7066], ["O", "2i", 0.2356, 0.0784, 0.6185], ["O", "2i", 0.2704, 0.4235, 0.3826], ["O", "2i", 0.3142, 0.0962, 0.2928], ["O", "2i", 0.3169, 0.4382, 0.033], ["O", "2i", 0.3477, 0.1152, 0.121], ["O", "2i", 0.3649, 0.7894, 0.3487], ["O", "2i", 0.4091, 0.8031, 0.0682], ["O", "2i", 0.4233, 0.4755, 0.2712], ["O", "2i", 0.4227, 0.4759, 0.5551], ["O", "2i", 0.4335, 0.4777, 0.1453], ["O", "2i", 0.4729, 0.1577, 0.7933], ["O", "2i", 0.4848, 0.1605, 0.4811]], "relaxed_in": "r²SCAN+U (U = 1.4 eV on Ti)", "starting_structure": "a calculated one from the Open Quantum Materials Database"}, "values": {"mean_charges_e": {"Ti": 2.29, "O": -1.25}, "charges_of_unlike_sites_e": {"Ti1": 2.38, "Ti2": 2.23, "Ti3": 2.14, "Ti4": 2.08, "Ti5": 2.38, "Ti6": 2.4, "Ti7": 2.39, "Ti8": 2.39, "Ti9": 2.09, "Ti10": 2.37, "Ti11": 2.23, "Ti12": 2.38, "O1": -1.21, "O2": -1.34, "O3": -1.24, "O4": -1.2, "O5": -1.23, "O6": -1.25, "O7": -1.24, "O8": -1.29, "O9": -1.22, "O10": -1.3, "O11": -1.21, "O12": -1.21, "O13": -1.3, "O14": -1.23, "O15": -1.29, "O16": -1.22, "O17": -1.25, "O18": -1.26, "O19": -1.21, "O20": -1.24, "O21": -1.33, "O22": -1.21}, "mean_basin_volumes_Å3": {"Ti": 7.4, "O": 13.8}}, "ground_state": {"method": "r²SCAN+U", "program": "our DFT code", "energy_above_hull_meV_per_atom": 15, "magnetic_order": "ferrimagnetic", "kind_of_order_is_decided_in_this_method": false}, "notes_on_the_results": {"notes": ["The remaining notes are on the crystal's structure and ground state.", "The crystal's relaxation began in space group C2/m with 34 atoms in the primitive cell, and didn't keep that symmetry.", "Another structure of this formula, a measured one (COD 1008195) in space group P-1 too but with its atoms arranged differently, lies 11 meV per atom below the crystal.", "Against the structure on which the magnetic orders were first compared, the lowest one's relaxation shifts atoms by up to 0.05 Å."]}, "run_times": {"this_property": ["Our DFT code, r²SCAN+U single point with Bader charges (68 atoms, 160 k-points, spin-polarised): 18 min on 32 vCPUs (Intel Xeon)."]}}